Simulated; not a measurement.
{"material": "YIn on CdTe(001)", "family": "metallic compounds on III–V and II–VI semiconductors", "design": {"semiconductor": "CdTe", "face": "(001)", "contact": "YIn"}, "name": "YIn on CdTe(001)", "semiconductor": "CdTe", "semiconductor_face": "(001)", "contact": "YIn", "contact_structure": "relaxed from COD 1539397", "contact_space_group": "Pm-3m", "spin": "none, so any magnetic order is left out", "terminating_element": null, "segregated_element": null, "method": "Periodic cells of alternating semiconductor and contact, each with two interfaces and its own orientation of the contact, which takes the strain. The learned potential PET-MAD chose each cell's endings and arrangement. Our DFT code then relaxed all but the semiconductor's middle in r²SCAN (PAW, 480 eV). A barrier joins r²SCAN's Fermi level to the bulk's HSE06 band edges through the electrostatic potential in that middle, with spin–orbit coupling in the valence edge. It and the interface energy are means of the cell's two interfaces. The interface energy is against the bulk semiconductor and the strained contact, whose strain energy is the learned potential's, at the chemical potentials given, which are in the middle of any range that is left free, and against the pure element for any added atoms. That with no reservoir has each cell at the potentials that favour it least, of those that the two crystals allow. A relaxation has settled once its forces are under 0.12 eV/Å and the next step promises under 0.03 eV, or once they are under 0.35 eV/Å and two steps have gained under 0.03 eV.", "check_against_measurements": {"summary": "This method failed its comparison with measurements on such contacts. Against 47 published barriers of cleanly laid contacts on III–V crystals, nearly all pure metals and two on an antimony-covered face, it was 0.30 eV off (root mean square), and 0.19 eV too low on average. The difference between two contacts on one crystal was 0.22 eV off, which is worse than the 0.17 eV of predicting none, though the difference between two semiconductors under one metal did beat that. These compounds, the ordered alloys and interface energies are unchecked. So these values are this method's, and aren't known to be a real contact's.", "properties": {}}, "notes": ["every interface is clean and at 0 K; the search lets the outer 3 to 4 Å of each crystal mix, which for a reactive metal can take up most or all of the contact, as that may be only 11 Å thick", "the search is short and can miss the lowest arrangement, and the barriers have no image lowering or band bending", "the k-mesh is shifted to leave out the zone's centre, so states at a band's very edge aren't sampled; a negative barrier means that the Fermi level lies in the band, and its size is rough", "VASP supplied the band edges' small steps from the k-mesh to the true extrema, and the spin–orbit shift", "the comparison with measurements above has no II–VI crystal; in a separate one, electron barriers on ZnS, ZnTe and CdTe were nearly 0.4 eV too low"], "caution": "Some of these results are doubtful; see the notes after them.", "electron_barrier_eV": -0.2, "hole_barrier_eV": 1.45, "hse06_band_gap_eV": 1.24, "interface_energy_J_per_m2": -0.59, "interface_energy_with_no_reservoir_J_per_m2": 0.17, "values_are": "means over the cells", "cells_without_a_result": 0, "barrier_standard_error_eV": 0.21, "barrier_standard_error_is": "from the difference between a cell's two interfaces", "chemical_potentials_against_the_elements_eV": {"Cd": -0.57, "Te": -0.57, "Y": -0.62, "In": -0.62}, "cells": [{"contact_face": "(100)", "contact_strains_percent": [-2.3, -2.3], "area_angstrom2": 107.6, "formula": "Cd34In24Te41Y34", "electron_barrier_eV": -0.2, "hole_barrier_eV": 1.45, "interface_energy_J_per_m2": -0.59, "rough_electron_barriers_at_the_semiconductors_upper_and_lower_faces_from_the_field_in_its_middle_eV": [-0.41, 0.01], "k_mesh": [4, 4, 1], "largest_force_eV_per_angstrom": 0.138, "relaxation_settled": true, "thickest_mixed_layer_angstrom": 2.8, "contact_atoms": 58, "contact_atoms_over_3.6_angstrom_from_the_semiconductors": 39, "structure_from_the_learned_potential": {"lattice_angstrom": [[4.639, 9.278, 0.0], [-9.278, 4.639, 0.0], [-1.131, 4.181, 39.429]], "species": ["In", "In", "In", "In", "In", "In", "In", "In", "Y", "Y", "Y", "Y", "Y", "Y", "Y", "Y", "Te", "Te", "Te", "Cd", "Te", "Te", "Te", "Cd", "Cd", "Y", "Cd", "Cd", "Te", "Te", "Te", "Te", "Te", "Cd", "Cd", "Cd", "Cd", "Cd", "Te", "Te", "Te", "Te", "Te", "Cd", "Cd", "Cd", "Cd", "Cd", "Te", "Te", "Te", "Te", "Te", "Cd", "Cd", "Cd", "Cd", "Cd", "Te", "Te", "Te", "Te", "Te", "Cd", "Cd", "Cd", "Cd", "Cd", "Te", "Te", "Te", "Te", "Te", "Cd", "Cd", "Cd", "Cd", "Cd", "Te", "Te", "Te", "Te", "Te", "Y", "Cd", "Cd", "Cd", "Cd", "Te", "Te", "Te", "Te", "Te", "Y", "Y", "Y", "Y", "Y", "Y", "Y", "Y", "In", "In", "In", "In", "In", "In", "In", "In", "Y", "Y", "Y", "Y", "Y", "Y", "Y", "Y", "In", "In", "In", "In", "In", "In", "In", "In", "Y", "Y", "Y", "Y", "Y", "Y", "Y", "Y"], "cartesian_positions_angstrom": [[-6.422, 6.758, -15.94], [-0.245, 1.077, -15.833], [0.621, 8.872, -15.803], [-2.492, 7.874, -15.773], [-3.626, 11.199, -15.706], [-5.052, 2.974, -15.715], [1.708, 5.339, -15.671], [-1.316, 4.284, -15.737], [-4.941, 8.928, -13.938], [3.1, 7.743, -13.978], [-3.903, 5.474, -14.028], [-7.316, 4.316, -13.856], [-1.429, 10.092, -13.602], [-2.643, 1.896, -13.82], [0.654, 3.145, -13.37], [-0.642, 6.563, -13.365], [-0.329, 0.575, -12.068], [-6.083, 6.619, -12.223], [0.953, 8.814, -11.96], [2.126, 5.506, -11.931], [-2.869, 8.144, -11.73], [-2.355, 4.183, -11.744], [-1.771, 12.084, -11.294], [-4.501, 10.967, -11.352], [0.165, 4.725, -10.119], [-0.952, 9.407, -9.822], [-4.437, 4.62, -9.63], [-0.073, 0.126, -9.28], [-4.664, 11.46, -8.329], [-0.111, 6.965, -8.25], [-4.617, 7.107, -8.381], [0.108, 2.606, -8.13], [0.101, 11.553, -8.006], [2.268, 6.946, -6.59], [-2.16, 2.325, -6.457], [-2.472, 6.925, -6.566], [-2.379, 11.611, -6.526], [-6.74, 6.949, -6.562], [2.32, 9.278, -4.92], [-2.32, 4.639, -4.92], [-2.32, 9.278, -4.92], [-6.959, 4.639, -4.92], [-6.959, 9.278, -4.92], [-4.639, 9.278, -3.28], [0.0, 0.0, -3.28], [0.0, 4.639, -3.28], [0.0, 9.278, -3.28], [-4.639, 4.639, -3.28], [-4.639, 11.598, -1.64], [0.0, 2.32, -1.64], [0.0, 6.959, -1.64], [0.0, 11.598, -1.64], [-4.639, 6.959, -1.64], [-2.32, 6.959, 0.0], [-2.32, 11.598, 0.0], [-6.959, 6.959, 0.0], [2.32, 6.959, 0.0], [-2.32, 2.32, 0.0], [-2.32, 9.278, 1.64], [-6.959, 4.639, 1.64], [-6.959, 9.278, 1.64], [2.32, 9.278, 1.64], [-2.32, 4.639, 1.64], [0.0, 4.639, 3.28], [0.0, 9.278, 3.28], [-4.639, 4.639, 3.28], [-4.639, 9.278, 3.28], [0.0, 0.0, 3.28], [0.0, 6.959, 4.92], [0.0, 11.598, 4.92], [-4.639, 6.959, 4.92], [-4.639, 11.598, 4.92], [0.0, 2.32, 4.92], [-6.928, 7.012, 6.59], [2.296, 6.919, 6.502], [-2.233, 2.479, 6.472], [-2.319, 6.8, 6.606], [-2.372, 11.646, 6.47], [2.026, 4.716, 8.221], [2.162, 9.367, 8.042], [-6.711, 4.56, 8.251], [-2.413, 4.533, 8.417], [-2.172, 9.316, 8.297], [-4.5, 2.253, 9.121], [-4.646, 13.918, 9.308], [-4.782, 9.619, 9.459], [-0.19, 5.161, 10.601], [-2.38, 7.579, 10.854], [-4.068, 11.679, 11.504], [-0.432, 1.804, 11.554], [0.624, 9.54, 11.554], [-4.699, 3.91, 11.658], [-5.812, 7.797, 11.676], [-7.272, 5.098, 12.907], [3.152, 8.607, 13.38], [-0.361, 7.218, 13.178], [0.929, 3.87, 13.417], [-1.488, 10.91, 13.406], [-3.833, 6.245, 13.486], [-2.68, 2.618, 13.577], [-4.929, 9.786, 13.802], [1.828, 6.321, 15.31], [-1.423, 5.098, 15.302], [-3.646, 12.352, 15.407], [-2.434, 8.469, 15.328], [-0.083, 1.446, 15.446], [-5.23, 4.002, 15.478], [-6.298, 7.05, 15.466], [0.719, 9.48, 15.477], [-3.8, 6.2, 17.463], [-2.658, 2.695, 17.255], [0.813, 3.883, 17.5], [-7.305, 5.034, 17.87], [-1.54, 10.819, 17.514], [-0.354, 7.31, 17.665], [3.154, 8.485, 17.483], [-5.005, 9.646, 17.284], [-2.869, 8.574, 19.502], [-1.611, 4.842, 19.505], [2.13, 6.128, 19.513], [-6.041, 7.527, 19.556], [-4.771, 3.778, 19.53], [0.932, 9.83, 19.562], [-0.549, 1.625, 19.56], [-3.959, 11.801, 19.538], [-3.83, 6.186, 21.572], [-2.633, 2.695, 21.835], [0.82, 3.83, 21.535], [-7.294, 5.002, 21.408], [-1.502, 10.796, 21.493], [-0.394, 7.39, 21.308], [3.139, 8.533, 21.621], [-4.982, 9.657, 21.799]]}, "structure_relaxed_in_r2scan": {"lattice_angstrom": [[4.639, 9.278, 0.0], [-9.278, 4.639, 0.0], [-1.148, 4.147, 39.363]], "species": ["In", "In", "In", "In", "In", "In", "In", "In", "Y", "Y", "Y", "Y", "Y", "Y", "Y", "Y", "Te", "Te", "Te", "Cd", "Te", "Te", "Te", "Cd", "Cd", "Y", "Cd", "Cd", "Te", "Te", "Te", "Te", "Te", "Cd", "Cd", "Cd", "Cd", "Cd", "Te", "Te", "Te", "Te", "Te", "Cd", "Cd", "Cd", "Cd", "Cd", "Te", "Te", "Te", "Te", "Te", "Cd", "Cd", "Cd", "Cd", "Cd", "Te", "Te", "Te", "Te", "Te", "Cd", "Cd", "Cd", "Cd", "Cd", "Te", "Te", "Te", "Te", "Te", "Cd", "Cd", "Cd", "Cd", "Cd", "Te", "Te", "Te", "Te", "Te", "Y", "Cd", "Cd", "Cd", "Cd", "Te", "Te", "Te", "Te", "Te", "Y", "Y", "Y", "Y", "Y", "Y", "Y", "Y", "In", "In", "In", "In", "In", "In", "In", "In", "Y", "Y", "Y", "Y", "Y", "Y", "Y", "Y", "In", "In", "In", "In", "In", "In", "In", "In", "Y", "Y", "Y", "Y", "Y", "Y", "Y", "Y"], "cartesian_positions_angstrom": [[-6.404, 6.764, -16.05], [-0.217, 1.125, -15.84], [0.58, 8.931, -15.819], [-2.439, 7.907, -15.796], [-3.6, 11.23, -15.777], [-5.033, 2.972, -15.774], [1.725, 5.387, -15.703], [-1.286, 4.333, -15.798], [-4.846, 9.019, -14.023], [3.087, 7.831, -14.038], [-3.792, 5.392, -14.177], [-7.363, 4.264, -13.9], [-1.362, 10.162, -13.605], [-2.617, 1.895, -13.88], [0.551, 3.211, -13.418], [-0.715, 6.658, -13.397], [-0.311, 0.611, -12.068], [-6.06, 6.662, -12.645], [0.969, 8.791, -11.911], [2.114, 5.567, -12.068], [-2.942, 8.296, -11.683], [-2.367, 4.246, -11.736], [-1.812, 12.159, -11.25], [-4.536, 11.036, -11.398], [0.27, 4.746, -10.154], [-0.951, 9.454, -9.828], [-4.427, 4.588, -9.662], [-0.098, 0.105, -9.306], [-4.698, 11.452, -8.289], [-0.116, 6.97, -8.247], [-4.667, 7.071, -8.393], [0.094, 2.602, -8.143], [0.09, 11.576, -7.958], [2.252, 6.955, -6.601], [-2.156, 2.321, -6.47], [-2.483, 6.923, -6.612], [-2.411, 11.619, -6.547], [-6.78, 6.944, -6.574], [2.32, 9.278, -4.92], [-2.32, 4.639, -4.92], [-2.32, 9.278, -4.92], [-6.959, 4.639, -4.92], [-6.959, 9.278, -4.92], [-4.639, 9.278, -3.28], [0.0, 0.0, -3.28], [0.0, 4.639, -3.28], [0.0, 9.278, -3.28], [-4.639, 4.639, -3.28], [-4.639, 11.598, -1.64], [0.0, 2.32, -1.64], [0.0, 6.959, -1.64], [0.0, 11.598, -1.64], [-4.639, 6.959, -1.64], [-2.32, 6.959, 0.0], [-2.32, 11.598, 0.0], [-6.959, 6.959, 0.0], [2.32, 6.959, 0.0], [-2.32, 2.32, 0.0], [-2.32, 9.278, 1.64], [-6.959, 4.639, 1.64], [-6.959, 9.278, 1.64], [2.32, 9.278, 1.64], [-2.32, 4.639, 1.64], [0.0, 4.639, 3.28], [0.0, 9.278, 3.28], [-4.639, 4.639, 3.28], [-4.639, 9.278, 3.28], [0.0, 0.0, 3.28], [0.0, 6.959, 4.92], [0.0, 11.598, 4.92], [-4.639, 6.959, 4.92], [-4.639, 11.598, 4.92], [0.0, 2.32, 4.92], [-6.931, 7.011, 6.607], [2.298, 6.917, 6.52], [-2.236, 2.452, 6.504], [-2.324, 6.811, 6.625], [-2.372, 11.63, 6.509], [2.021, 4.71, 8.212], [2.166, 9.346, 8.071], [-6.714, 4.572, 8.256], [-2.411, 4.53, 8.404], [-2.167, 9.306, 8.31], [-4.49, 2.269, 9.176], [-4.64, 13.925, 9.377], [-4.797, 9.593, 9.51], [-0.066, 5.253, 10.65], [-2.349, 7.5, 10.864], [-4.084, 11.685, 11.484], [-0.43, 1.898, 11.542], [0.638, 9.558, 11.636], [-4.661, 3.938, 11.7], [-5.78, 7.84, 11.713], [-7.282, 5.125, 12.843], [3.179, 8.634, 13.383], [-0.365, 7.216, 13.244], [0.954, 3.884, 13.487], [-1.491, 10.963, 13.444], [-3.851, 6.276, 13.545], [-2.661, 2.621, 13.597], [-4.909, 9.844, 13.85], [1.847, 6.35, 15.346], [-1.434, 5.098, 15.315], [-3.648, 12.399, 15.405], [-2.432, 8.5, 15.353], [-0.026, 1.431, 15.458], [-5.316, 4.063, 15.498], [-6.328, 7.011, 15.494], [0.71, 9.446, 15.53], [-3.791, 6.198, 17.438], [-2.669, 2.707, 17.175], [0.811, 3.904, 17.497], [-7.328, 5.031, 17.873], [-1.552, 10.838, 17.477], [-0.359, 7.285, 17.67], [3.162, 8.471, 17.469], [-5.003, 9.64, 17.271], [-2.87, 8.569, 19.452], [-1.623, 4.822, 19.485], [2.145, 6.111, 19.5], [-6.024, 7.54, 19.505], [-4.714, 3.772, 19.486], [0.94, 9.852, 19.497], [-0.591, 1.644, 19.497], [-3.97, 11.775, 19.496], [-3.841, 6.186, 21.524], [-2.642, 2.689, 21.774], [0.822, 3.813, 21.478], [-7.321, 4.994, 21.33], [-1.477, 10.812, 21.415], [-0.405, 7.402, 21.254], [3.128, 8.535, 21.553], [-4.966, 9.66, 21.707]]}}], "notes_on_the_results": {"notes": ["in cell 1 the two interfaces together are rich in the semiconductor's anions, as the search could choose among a face's endings and add atoms; a real contact with fewer to draw on could have another barrier", "at electron barriers under 0.12 eV the Fermi level is inside r²SCAN's own conduction band, whose electrons may hold the barrier up", "in its cell the two crystals have mixed, so the interface isn't abrupt: the barrier there is that of the mixed layer found, and not of the contact's own crystal and face, and the interface energy includes the heat of that reaction, as far as this thin cell and short search let it go", "the search could add or remove atoms at the chemical potentials given, as if from a reservoir, and the interface energy includes what that gained; had the two crystals been their only source, with pure elements left over, the same cells would give 0.17 J/m², or less if those elements reacted in turn", "the calculated gap is 0.2 to 0.4 eV narrower than the measured one"]}, "run_times": ["structure search with the learned potential PET-MAD (133 atoms): 620 s on 16 vCPUs (AMD EPYC).", "r²SCAN relaxation in our DFT code (133 atoms): 464 s on 16 vCPUs (AMD EPYC).", "r²SCAN single point in our DFT code (133 atoms): 410 s on 60 vCPUs (AMD EPYC)."]}